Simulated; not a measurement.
{"formula": "YAm4N5", "space_group": "I4/m", "property": "relaxed structure and formation energy", "method": {"name": "r²SCAN", "program": "dft", "known_error": "On compounds of Pa to Cm in our tests, with or without rVV10, it missed over 50 measured formation enthalpies by 0.07 to 0.08 eV per atom and 147 volumes by 2.2% on average."}, "notes": ["DFT took every step of the relaxation. No distortion of lower symmetry was looked for, except any that an order of spins or orbitals brings, so the crystal may be unstable against one.", "The values with spin–orbit coupling rest on a further run, with no atom moved and the spins started along c. All the others leave it out. With Pa to Cm we haven't tested the coupling's effect on the formation energy against measurement, and it can differ much between functionals and between programs.", "The hull is built from a list of measured and predicted phases of these elements, in the same method. Most of those were relaxed by a learned potential and then loosely by DFT, which in a few left the potential's cell as it was.", "In our tests the cohesive energies of 22 transition metals missed by 0.4 eV per atom on average, and a compound carries its elements' errors in proportion.", "In our tests the cohesive energies of Th to Cm missed by up to 1 eV per atom.", "The density takes Am's mass number as 243.", "The states at the Fermi level are averaged over about 0.1 eV.", "A label such as N1 counts that element's sites, in the structure's order.", "Our list of phases has no other structure of this formula, so none was compared.", "Nearly all the compounds of Am from which the hull is built are copies of like elements' compounds, so a missing competing phase is likelier than usual.", "A partly filled 5f shell has several states in r²SCAN, and a calculation can end in one that is up to 0.1 eV per atom above the lowest, with another gap and another ranking of the magnetic orders. In our tests, r²SCAN's volumes for metals with moments on americium ran from 4 to 15% too large. In our tests against measurement, r²SCAN bound trivalent americium too weakly, by about 0.8 eV for each Am atom, and tetravalent by 0.4. So it can make americium divalent where it really isn't.", "The moments on americium are the spins alone, without the orbital moment. In trivalent americium, the usual kind, the orbital moment cancels the spin, so americium may really have no moment.", "Americium has no stable isotope, so this crystal is radioactive.", "DFT can miss strong correlation in the 5f bands of americium, so the real states at the Fermi level may be quite different.", "r²SCAN can give a metal moments that are too large, or that the real one lacks, and can choose the wrong order."], "caution": "Some of these results are doubtful; see the notes after them.", "structure": {"cell": {"a": 7.871, "c": 4.98}, "sites": [["Y", "2a", 0, 0, 0], ["Am", "8h", 0.2003, 0.4004, 0], ["N", "2b", 0, 0, 0.5], ["N", "8h", 0.1006, 0.7013, 0]], "relaxed_in": "r²SCAN", "before_relaxation": {"source": "a guess, made by putting other elements into another crystal's structure, with its cell estimated from like compounds, by learned potentials and a fit to DFT's volumes", "space_group": "I4/m", "cell": {"a": 7.814, "c": 4.948}, "sites": [["Y", "2a", 0, 0, 0], ["Am", "8h", 0.2004, 0.4004, 0], ["N", "2b", 0, 0, 0.5], ["N", "8h", 0.1009, 0.7, 0]]}}, "values": {"formation_energy_eV_per_atom": -1.413, "energy_above_hull_meV_per_atom": 18, "cohesive_energy_eV_per_atom": 5.13, "band_gap_eV": 0.0, "states_at_fermi_level_per_eV_per_atom": 0.81, "unenhanced_sommerfeld_coefficient_mJ_per_K2_per_mol_of_atoms": 1.92, "density_g_per_cm3": 12.18, "volume_Å3_per_atom": 15.43, "magnetic_order": "ferromagnetic", "kind_of_order_is_decided_in_this_method": true, "net_moment_μB_per_formula_unit": 24.0, "formation_energy_with_spin_orbit_eV_per_atom": -1.506, "band_gap_with_spin_orbit_eV": 0.0, "states_at_fermi_level_with_spin_orbit_per_eV_per_atom": 1.12, "dimensions_of_bonding": 3, "is_polar": false, "nearest_neighbours_Å": {"Am–N": 2.48, "Y–N": 2.48}, "neighbours": {"Y": "6 N (4 at 2.48 and 2 at 2.49 Å) and 12 Am at 3.52 Å [YN₆ octahedron]", "Am": "6 N (1 at 2.48, 4 at 2.49 and 1 at 2.50 Å), 9 Am at 3.52 Å and 3 Y at 3.52 Å [AmN₆ octahedron]", "N1": "4 Am at 2.49 Å and 2 Y at 2.49 Å", "N2": "1 Y at 2.48 Å and 5 Am (1 at 2.48, 3 at 2.49 and 1 at 2.50 Å)"}, "lowest_mixture_of_other_formulas": [{"formula": "AmN", "space_group": "Fm-3m", "share_of_atoms": 0.8, "formation_energy_eV_per_atom": -1.298, "structure_is_by_analogy": true}, {"formula": "YN", "space_group": "Fm-3m", "share_of_atoms": 0.2, "formation_energy_eV_per_atom": -1.959, "structure_is_from": "the Materials Project"}], "energy_above_that_mixture_meV_per_atom": 18}, "notes_on_the_results": {"notes": ["Through its 6 N, Y shares edges with 12 Am, and corners with 2 Y (Y–N–Y 180°) and 4 Am. Through its 6 N, Am shares edges with 3 Y and 9 Am, and corners with 1 Y and 5 Am (Am–N–Am 179 to 180°).", "The formation energy is relative to hcp Y (ferromagnetic in r²SCAN, unlike the real metal; the moments lower that metal by about 40 meV per Y atom), distorted double hcp Am (antiferromagnetic in r²SCAN, unlike the real metal) and N₂ molecules.", "The relaxed crystal is itself among the listed phases, one built by analogy with a form of YPu₄N₅.", "Spin–orbit coupling's change in the states at the Fermi level is so large that it may come from a sharp peak in the density of states, and is then unreliable."]}, "run_times": {"relaxation_and_ground_state": ["r²SCAN single point, 2 runs (10 atoms, spin-polarised): 35 s (81 k-points) and 68 s (256 k-points, light settings) on 4 vCPUs (Intel Xeon).", "r²SCAN single point, 12 runs (spin-polarised): from 22 s (20 atoms, 128 k-points, light settings) to 3.1 min (20 atoms, 320 k-points) on 16 vCPUs, summing to 15 min.", "r²SCAN relaxation, 3 runs (spin-polarised): from 80 s (10 atoms, 256 k-points, 6 steps) to 12 min (20 atoms, 144 k-points, 8 steps) on 16 vCPUs (Intel Xeon), summing to 16 min.", "r²SCAN single point with band energies, 2 runs (10 atoms, 640 k-points, spin-polarised): 42 s (bands at 18 k-points) and 83 s (bands at 194 k-points) on 16 vCPUs (Intel Xeon).", "r²SCAN single point with density of states (10 atoms, 6×6×6 k-mesh, 12×12×12 k-mesh for the density of states, spin-polarised): 46 s on 16 vCPUs (Intel Xeon).", "r²SCAN+SOC single point with density of states (10 atoms, 6×6×6 k-mesh, 12×12×12 k-mesh for the density of states): 3.5 min on 16 vCPUs (Intel Xeon).", "Together these used 10 vCPU-hours."]}}